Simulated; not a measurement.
{"formula": "Ba2SrZn2Ga2", "space_group": "R-3m", "property": "one free layer's structure and bands, and the energy to peel it off the crystal", "method": {"name": "r²SCAN+rVV10", "program": "dft", "known_error": "In our tests its exfoliation energies lay within the wide scatter of measurements for three crystals and 35% under the one measurement for a fourth, and of gapless layers only graphene has been compared, whose work function it put 0.3 eV too low."}, "notes": ["The layer's values leave out spin–orbit coupling.", "The layer was relaxed with about 14 Å of vacuum between its images, keeping its symmetry, and wasn't tested for distortions or unstable vibrations. Its cell is converged to about 0.3% by its stress, with any steps made between relaxations in fixed cells.", "The space group and the ground state are the bulk crystal's, as are the sizes of the errors in the later notes, though their warnings about the method hold for the layer too.", "The remaining notes are on the crystal's structure and ground state.", "r²SCAN+rVV10 can give a metal moments that are too large, or that the real one lacks, and can choose the wrong order."], "caution": "Some of these results are doubtful; see the notes after them.", "structure": {"free_layer": {"layer_group_in_its_standard_setting": "p-3m1", "cell": {"a": 4.555, "b": 4.555, "gamma": 120.0}, "columns": ["element", "x", "y", "height_Å"], "atoms": [["Ba", 0.0, 0.0, -4.227], ["Ba", 0.0, 0.0, 4.227], ["Sr", 0.0, 0.0, 0.0], ["Zn", 0.6667, 0.3333, -2.058], ["Zn", 0.3333, 0.6667, 2.058], ["Ga", 0.3333, 0.6667, -2.193], ["Ga", 0.6667, 0.3333, 2.193]], "relaxed_in": "r²SCAN+rVV10"}, "bulk_crystal": {"cell": {"a": 4.567, "c": 37.383}, "sites": [["Ba", "6c", 0, 0, 0.1131], ["Sr", "3a", 0, 0, 0], ["Zn", "6c", 0, 0, 0.387], ["Ga", "6c", 0, 0, 0.2775]], "relaxed_in": "r²SCAN+rVV10", "starting_structure": "a calculated one from the Alexandria database"}}, "values": {"exfoliation_energy_meV_per_Å2": 32.0, "exfoliation_energy_meV_per_atom": 83, "layer_band_gap_eV": 0.0, "layer_states_at_fermi_level_per_eV_per_atom": 0.47, "layer_work_function_eV": 2.55, "layer_magnetic_order": "none", "layer_thickness_between_outermost_nuclei_Å": 8.45, "layer_strain_when_freed_percent": -0.3, "layer_spacing_in_the_crystal_Å": 12.46, "shortest_contact_between_layers_Å": 4.8}, "ground_state": {"method": "r²SCAN+rVV10", "program": "dft", "energy_above_hull_meV_per_atom": 24, "magnetic_order": "ferromagnetic", "kind_of_order_is_decided_in_this_method": false}, "notes_on_the_results": {"notes": ["Those differ slightly, which adds to the error of any difference between the runs, and can by itself fail a check.", "The crystal's moments died in the free layer, and its values are without them. A run can lose moments even where they would lower its energy, so the layer may still be magnetic.", "The shortest contact between the crystal's layers is Ba–Ba, which may be partly a chemical bond, unlike those in the van der Waals crystals of our tests.", "The remaining notes are on the crystal's structure and ground state.", "The magnetic order is undecided, since no order with opposed spins was tried."]}, "run_times": {"this_property": ["r²SCAN+rVV10 single point, 5 runs (7 atoms, 864 k-points, spin-polarised): 16 to 53 s each on 16 vCPUs (AMD EPYC), summing to 2.9 min.", "r²SCAN+rVV10 single point, 5 runs (7 atoms, 144 k-points, cell with vacuum): from 27 s to 1.8 min (spin-polarised) on 4 vCPUs (AMD EPYC), summing to 6.2 min.", "r²SCAN+rVV10 relaxation in a fixed cell, 3 runs (7 atoms, 144 k-points, cell with vacuum): from 23 s (3 steps) to 35 s (4 steps) on 16 vCPUs (AMD EPYC), summing to 88 s.", "r²SCAN+rVV10 single point with band energies (7 atoms, 144 k-points, bands at 77 k-points, cell with vacuum): 15 s on 16 vCPUs (AMD EPYC).", "Together these used 98 vCPU-minutes."]}}